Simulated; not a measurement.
{"formula": "NbN", "space_group": "P-6m2", "property": "lattice thermal conductivity", "of": {"temperature_K": 600}, "method": {"name": "the phonons' Boltzmann equation with three-phonon, four-phonon and isotope scattering but none by electrons, and wave-like tunnelling between branches, on forces from r²SCAN", "program": "The DFT code, phono3py 4.13 and FourPhonon 1.3, with our own scripts for the force constants", "known_error": "In our test on six metals, against the lattice's part in published calculations that have the electrons' scattering, three came within 15% and three were about 2 to 4 times too high, and four carbides and nitrides that we checked for their high values were 4 to 9 times too high."}, "notes": ["The conductivity is a mean over directions, for the perfect lattice as it is at 0 K, whether or not that survives to this temperature.", "The force constants were fitted to the forces in 86 randomly displaced supercells, without the long-range forces of Born charges, which need a gap.", "In r²SCAN the crystal has no gap, or one of under 0.1 eV. Heat that electrons carry, which is most of a good metal's, is left out, and so is their scattering of phonons. In our test, InAs, InSb and black phosphorus, whose calculated gaps are under 0.1 eV, came within 13% of their measured conductivities. Cu, TiC and θ-TaN came within 15% of the lattice's part in published calculations that have that scattering, but W was 4 times as high. Al was about 2 to 3.5 times as high as published even without it.", "The strongest bonds set the cubic forces' share, which says little of a loosely held atom.", "The carriers' medians are weighted by the heat that each mode carries, and that of the free path needn't be the product of the other two. These medians follow whichever modes still carry the heat, so more scattering can raise them.", "Branches are counted from the lowest at each wavevector.", "The phonons' mesh has 10,143 wavevectors, and a listed mode's share of the heat is that of all its equivalent wavevectors together. The modes nearest Γ also stand for the longer waves that the mesh misses, so their shares, and those of the lowest frequencies, depend on the mesh.", "The grains' walls are taken to scatter every phonon.", "The heat capacity and the diffusivity too are the vibrations' alone.", "The supercells' electrons are smeared by 0.2 eV, which weakens any anomaly that comes from the Fermi surface.", "Wavevectors q are in the reciprocal axes of the conventional cell.", "The remaining notes are on the crystal's structure and ground state.", "A real form can lie above another if it is made at high pressure or temperature. DFT can also misrank two forms, as r²SCAN puts rutile above anatase, and hcp Co above bcc."], "structure": {"cell": {"a": 2.953, "c": 2.877}, "sites": [["Nb", "1a", 0, 0, 0], ["N", "1d", "1/3", "2/3", 0.5]], "relaxed_in": "r²SCAN", "starting_structure": "a calculated one from the Materials Project"}, "values": {"conductivity_W_per_m_K": 80, "conductivity_by_axis_W_per_m_K": {"a": 77, "b": 77, "c": 86}, "isotopically_pure_conductivity_W_per_m_K": 80, "conductivity_in_100_nm_grains_W_per_m_K": 37, "lattice_thermal_diffusivity_mm2_per_s": 23, "isochoric_heat_capacity_MJ_per_m3_K": 3.5, "heat_carriers": {"median_free_path_nm": 150, "median_speed_km_per_s": 4.9, "median_lifetime_ps": 28, "percent_of_heat_capacity_that_carries_half_the_heat": 2.4}, "frequency_below_which_heat_is_carried_cm-1": {"50%": 161, "90%": 262}, "percent_of_heat_by_frequency_cm-1": {"0 to 50": 5, "50 to 100": 12, "100 to 150": 24, "150 to 200": 34, "200 to 250": 13, "250 to 300": 7, "300 to 350": 4, "over 350": 2}, "percent_of_heat_by_branch": {"1": 29, "2": 37, "3": 32, "4": 0, "5": 1, "6": 0}, "modes_that_carry_the_most_heat": [{"branch": 3, "at": "q = (1/21, 0, 0)", "equivalent_wavevectors": 6, "frequency_cm-1": 53, "speed_km_per_s": 8.5, "lifetime_ps": 110, "percent_of_heat": 2.2}, {"branch": 3, "at": "q = (0, 0, 1/23)", "equivalent_wavevectors": 2, "frequency_cm-1": 50, "speed_km_per_s": 9.8, "lifetime_ps": 290, "percent_of_heat": 2.1}, {"branch": 3, "at": "q = (1/21, 0, 3/23)", "equivalent_wavevectors": 12, "frequency_cm-1": 153, "speed_km_per_s": 9.1, "lifetime_ps": 67, "percent_of_heat": 1.7}, {"branch": 2, "at": "q = (1/21, 0, 1/23)", "equivalent_wavevectors": 12, "frequency_cm-1": 46, "speed_km_per_s": 5.8, "lifetime_ps": 110, "percent_of_heat": 1.6}, {"branch": 3, "at": "q = (1/21, 0, 1/23)", "equivalent_wavevectors": 12, "frequency_cm-1": 70, "speed_km_per_s": 8.7, "lifetime_ps": 41, "percent_of_heat": 1.4}, {"branch": 2, "at": "q = (2/21, 1/21, 3/23)", "equivalent_wavevectors": 24, "frequency_cm-1": 128, "speed_km_per_s": 5.6, "lifetime_ps": 61, "percent_of_heat": 1.2}, {"branch": 3, "at": "q = (2/21, 1/21, 1/23)", "equivalent_wavevectors": 24, "frequency_cm-1": 143, "speed_km_per_s": 7.8, "lifetime_ps": 30, "percent_of_heat": 1.1}, {"branch": 3, "at": "q = (1/21, 1/21, 0)", "equivalent_wavevectors": 6, "frequency_cm-1": 91, "speed_km_per_s": 8.3, "lifetime_ps": 79, "percent_of_heat": 1.1}], "heat_capacity_weighted_anharmonic_linewidth_percent_of_frequency": 0.49, "cubic_forces_at_classical_thermal_displacements_percent_of_harmonic": 12, "four_phonon_percent_of_heat_carrying_phonons_scattering": 4, "tunnelling_percent_of_conductivity": 0}, "ground_state": {"method": "r²SCAN", "program": "dft", "energy_above_hull_meV_per_atom": 6, "magnetic_order": "none"}, "notes_on_the_results": {"notes": ["The conductivity would be 4% higher without four-phonon scattering, and 3% lower in the relaxation-time approximation.", "Our own correction for the longest sound waves, which phono3py's mesh samples poorly, gives 4% of the conductivity.", "A separate calculation of its harmonic spectrum, by frozen waves, found no imaginary mode at its own wavevectors.", "The remaining notes are on the crystal's structure and ground state.", "The crystal lies 6 meV per atom above another structure of this formula, one built by analogy with a form of TaN, in space group P-62m."]}, "run_times": {"this_property": ["Drawing of randomly displaced supercells: 1 s on 4 vCPUs (AMD EPYC).", "r²SCAN single point, 86 runs: from 4 s (18 atoms, 90 k-points) to 33 s (30 atoms, 180 k-points) on 16 vCPUs, summing to 15 min.", "r²SCAN single point, 4 runs: from 22 s (16 atoms, 90 k-points) to 27 s (18 atoms, 81 k-points) on 4 vCPUs (Intel Xeon), summing to 99 s.", "phono3py and FourPhonon, phonon Boltzmann transport with three-phonon scattering and randomly sampled four-phonon processes, after a fit of force constants to given forces (2 atoms, 10,143 three-phonon q-points): 13 min on 16 vCPUs (AMD EPYC).", "Together these used 7.6 vCPU-hours."]}}